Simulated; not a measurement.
{"property": "binding of a point defect to a dislocation", "host": "BAs", "host_structure": "zinc-blende", "dislocation": "90° Shockley partial", "burgers_vector": "1/6⟨112⟩, 1.95 Å long", "line": "⟨110⟩", "glide_plane": "{111}", "core": "As core", "form": "glide set, with the double-period reconstruction", "defect": "C in place of B", "series": ["Substitutes for B, and its vacancy, at the 90° Shockley partial (As core; double period) in BAs, by defect", "C in place of B at the dislocations of BAs, by dislocation"], "definition": "The defect's energy in the perfect crystal less that at its best place found at the core, each over the same cell without it, so that a positive value means attraction. The defect is defined by the atoms added and removed, and may take any shape. The main value has the Fermi level 15% of the way up each method's own gap, which is about as near to the middle as the clean cores stay neutral in both r²SCAN and HSE06, and on each side the charge that HSE06 makes stable there, among those found. The cores' own bands keep their filling.", "cell": "A periodic cell of 576 atoms, 13.5 Å long along the line, has two straight dislocations of opposite sign, joined by a ribbon of intrinsic stacking fault. Each lies 17 Å from the nearest other, and the cell was strained to cancel its mean stress, except along the line. The two cores are chemically unlike, and can carry opposite charges, which shifts each one's electrostatic potential. One dislocation takes the defect.", "method": "Plane-wave PAW DFT in our DFT code, at 0 K, with no vibrations or spin–orbit coupling. Every run has a cutoff of 330 eV (the middle of its fade, and below the program's default for many elements), with our DFT code's larger frozen core for As, and Gaussian smearing of 0.01 eV. r²SCAN relaxed the structures, at its own lattice. The values in HSE06 and a dielectric-dependent r²SCAN hybrid (10.7% exact exchange, which is 1/ε∞ in r²SCAN) are single points on those. Each supercell's energy follows our DFT code's search for lower electronic states, magnetic ones included. The reference is a perfect supercell of 576 atoms with the same length along the line. Forces are under 0.02 eV/Å, at the k-point (¼, ¼, ¼). Charged cells have Kumagai and Oba's correction, with r²SCAN's static permittivity (a mean of 9.4), and the two cells are aligned by the potential at the atoms farthest from the cores. A charge counts only where our own test finds its carriers bound to the defect, and not spread through the cell or along a core. A carrier that only a hybrid's own relaxation would trap is missed.", "search": "At the core the learned potential PET-MAD made 65 relaxations, from unlike sites and from random leaps. At each charge of the main search another learned potential relaxed 45 starts. DFT relaxed 28 structures: the lowest of those and some sites picked for their strain or bonding, and at other charges its own lowest and some with a bond opened, and some for their likeness to the crystal's best. The perfect crystal was searched likewise, with 6 in DFT.", "known_errors": "This kind of calculation missed its small check against measurements. In Si, r²SCAN binds neutral O 44% and neutral B 90% more strongly than measured, and neutral Au 53% more weakly, though measurements average over sites. A weaker check of sites, mostly against images of nitride alloys, passed with 9 of 10: in eight cases in GaN, AlN and diamond (four from one experiment) r²SCAN puts the solute on the observed side of the core, as its size alone would, and in GaN it picks the dislocation that gathers more Al, but not the one that gathers more Mg. Binding energies in other hosts, and the charge levels, are unchecked. In 15 repeats, a cell with 1.8 times the atoms changed r²SCAN's binding by 0.025 eV (3%) on average, and by up to 0.08 eV (20%) for a charged dopant in GaAs. In 5, a longer line changed it by 0.016 eV (1%) on average. In 29 random cases, two searches from different seeds, one twice as wide and neither with exchanges of atoms, gave main values within 0.05 eV in 25. For a vacancy and an interstitial in SiC they differed by 0.6 and 0.7 eV (19 and 66%). In 6 cases the energy at some charge differed by over 0.1 eV, so the other charges and the levels are less sure. On 67 bindings in 14 semiconductors, r²SCAN in VASP differed by 0.024 eV (2%) on average, and at most by 0.18 eV (43%), for Cu in InP. That leaves out five in which VASP ended in another spin state, and those in which it gave no value. In 58 tests of r²SCAN, PBEsol and RPBE on small cells, these settings gave forces within 0.5% of those at 600 eV with the default cores.", "doubts": ["A charged defect's binding here includes the electrostatic potential of a charged line, which depends on the distance to the other core, and in a real crystal on its screening."], "charge": {"at_the_core": -1, "in_the_perfect_crystal": 1}, "binding_energy_eV": {"r²SCAN": 0.68, "HSE06": 0.08, "dielectric-dependent r²SCAN hybrid": 0.24}, "agreement": "All find attraction. They span 0.60 eV, or 180% of their mean size.", "by_charge": {"+1": {"r²SCAN at the core": "4 As at 2.01–2.04 Å, 0.0 μB, and metastable, as freeing carriers to a band gains 0.36 eV", "r²SCAN in the perfect crystal": "4 As at 2.05 Å, 0.0 μB"}, "0": {"r²SCAN at the core": "4 As at 2.01–2.03 Å, 1.0 μB, and metastable, as freeing carriers to a band gains 0.48 eV", "r²SCAN in the perfect crystal": "4 As at 2.07 Å, 1.0 μB"}, "−1": {"r²SCAN at the core": "4 As at 1.98–2.09 Å, 0.0 μB", "r²SCAN in the perfect crystal": "4 As at 2.08 Å, 0.0 μB, and metastable, as freeing carriers to a band gains 0.06 eV"}, "−2": {"r²SCAN at the core": "4 As at 2.01–2.09 Å, 1.0 μB, but not stable while the clean core is neutral, so the core itself may hold these carriers", "r²SCAN in the perfect crystal": "not calculated"}, "−3": {"r²SCAN at the core": "leaves electrons in a band", "r²SCAN in the perfect crystal": "leaves electrons in a band"}}, "charge_levels": {"about": "Transitions between the charges that count, in eV above the perfect crystal's valence edge, so with no shallow, hydrogen-like ones. HSE06 has only the charges that r²SCAN makes stable, or nearly so, in or near its gap, at the core or in the crystal. The core's are given only within the window in which the clean core stays neutral, as judged by the clean array's bands and by opening a bond to trap two carriers. Here it's narrowed by a deeper trap, which separate runs found by relaxing a guest's charged form without the guest.", "r²SCAN": {"crystal's_gap": 1.4, "in_the_perfect_crystal": {"+1/0": 1.22}, "window": [0.11, 0.23], "at_the_core": "none found", "binding_eV_with_the_Fermi_level_at_the_window's_ends": [0.48, 0.72]}, "HSE06": {"crystal's_gap": 1.84, "in_the_perfect_crystal": {"+1/0": 1.65}, "window": [0.13, 0.6], "at_the_core": {"+1/−1": 0.18}, "binding_eV_with_the_Fermi_level_at_the_window's_ends": [-0.12, 0.73]}}, "by_place": {"about": "r²SCAN's binding at each unlike place that it relaxed, with the charge +1 there and in the perfect crystal. It leaves out 3 where the defect didn't hold that charge or the other dislocation changed, which may be lower.", "columns": ["x from the core's middle (Å)", "y", "the clean site's volume (% over the crystal's)", "nearest atoms", "binding (eV)"], "rows": [[9.1, 8.4, 0.3, "4 As at 2.05–2.06 Å", 0.0, "between the dislocations"], [3.1, -2.9, -3.4, "4 As at 2.01–2.04 Å", -0.1], [-2.6, -2.9, -4.3, "4 As at 2.00–2.05 Å", -0.11], [0.3, -2.9, -3.4, "4 As at 2.01–2.04 Å", -0.2], [3.8, 0.0, -2.5, "4 As at 2.00–2.11 Å", -0.21], [-3.8, 2.8, 3.7, "4 As at 2.05–2.14 Å", -0.41], [2.3, 2.7, 9.9, "4 As at 2.05–2.28 Å", -0.76]]}, "structures_in_r²SCAN": {"about": "Of the main states. Atoms are given in Å from the guest, with z along the line, and at the core y normal to {111}. The crystal's nearest neighbours are 2.07 Å apart. A Löwdin charge depends on its basis, and suits only a comparison of the two places.", "clean_core": {"period_ang": 6.77, "in_6.77_ang_of_line": {"rings_of_3_4_5_or_7_atoms": {"5": 4, "7": 8}, "atoms_without_their_four_usual_neighbours": {"As bonded to 1 As and 3 B": 4}}, "shortest_and_longest_bonds_ang": {"B–As": [2.02, 2.24], "As–As": [2.54, 2.55]}, "least_and_greatest_bond_angle_deg": [94, 134]}, "at_the_core": {"ang_from_the_core's_middle": 0.5, "side": "level with its middle", "clean_site's_Voronoi_volume_percent_over_the_crystal's": 1.9, "clean_site's_neighbours": {"As": 4}, "electron's_potential_energy_at_the_clean_site_over_the_far_atoms'_eV": -0.83, "nearest_atoms": "4 As at 1.98–2.09 Å", "ang_off_its_site": 1.36, "host_atoms_that_moved_over_0.3_bonds": 1, "Lowdin_charge_e": -0.61, "moment_added_to_the_cell_muB": 0.0, "charge_correction_eV": 0.09, "atoms": ["C 0.00 0.00 0.00", "As 0.93 -0.73 -1.59", "As -1.91 -0.60 -0.08", "As 0.97 -0.73 1.69", "As 0.48 2.04 -0.06", "B -2.83 0.12 1.59", "B -0.47 2.80 1.63", "B 0.74 -2.76 1.63", "B 0.07 0.07 -3.31", "B -2.80 0.13 -1.78", "B 0.72 -2.77 -1.71", "B -0.46 2.82 -1.76", "B 0.02 0.05 3.38", "B -2.08 -2.68 -0.08", "As 3.32 -0.75 -0.10", "As -2.52 2.18 1.61"]}, "in_the_perfect_crystal": {"nearest_atoms": "4 As at 2.05 Å", "ang_off_its_site": 0.0, "host_atoms_that_moved_over_0.3_bonds": 0, "Lowdin_charge_e": -0.61, "moment_added_to_the_cell_muB": 0.0, "charge_correction_eV": 0.09, "atoms": ["C 0.00 0.00 0.00", "As -1.93 -0.68 0.00", "As 0.00 2.05 0.00", "As 0.97 -0.68 1.68", "As 0.97 -0.68 -1.68", "B -0.98 2.74 1.70", "B -2.91 0.01 -1.70", "B -0.98 2.74 -1.70", "B -2.91 0.01 1.70", "B 0.97 -2.76 1.67", "B -1.93 -2.76 0.00", "B 0.97 -2.76 -1.67", "B 2.93 0.01 1.67", "B 2.93 0.01 -1.67", "B 1.96 2.74 0.00", "B -0.01 0.01 3.37", "B -0.01 0.01 -3.37"]}}, "run_times": ["r²SCAN relaxation of the host alone in the dipole's cell, with a search for lower electronic states, in our DFT code (576 atoms): 20 s on one H100.", "a search of a defect's sites and shapes, with the learned potential PET-MAD, 2 runs (576 atoms): 211 to 287 s each on 16 vCPUs (AMD EPYC, AMD EPYC 9755).", "r²SCAN relaxation of the defect in the dipole's cell, with a search for lower electronic states, in our DFT code, 28 runs (576 atoms): 21 to 55 s each on one H100.", "relaxations with a learned potential, and not DFT, 9 runs (576 atoms): 3 to 13 s each on one shared H100.", "r²SCAN relaxation of the host after the guest has left, in the dipole's cell, with a search for lower electronic states, in our DFT code, 4 runs (576 atoms): 24 to 27 s each on one H100.", "HSE06 single point of the defect in the dipole's cell, with a search for lower electronic states, in our DFT code, 3 runs (576 atoms): 35 to 38 s each on one H100.", "HSE06 single point of the host alone in the dipole's cell, with a search for lower electronic states, in our DFT code (576 atoms): 34 s on one H100.", "r²SCAN relaxation of carriers that the clean core traps, in the dipole's cell, with a search for lower electronic states, in our DFT code, 2 runs (576 atoms): 22 s each on one H100.", "HSE06 single point of carriers that the clean core traps, in the dipole's cell, with a search for lower electronic states, in our DFT code (576 atoms): 34 s on one H100.", "dielectric-dependent r²SCAN hybrid single point of the defect in the dipole's cell, with a search for lower electronic states, in our DFT code (576 atoms): 44 s on one H100.", "dielectric-dependent r²SCAN hybrid single point of the host alone in the dipole's cell, with a search for lower electronic states, in our DFT code (576 atoms): 42 s on one H100.", "r²SCAN relaxation of the host alone in the perfect supercell, with a search for lower electronic states, in our DFT code (576 atoms): 20 s on one H100.", "r²SCAN relaxation of the defect in the perfect supercell, with a search for lower electronic states, in our DFT code, 6 runs (576 atoms): 23 to 52 s each on one H100.", "HSE06 single point of the defect in the perfect supercell, with a search for lower electronic states, in our DFT code, 3 runs (576 atoms): 35 to 54 s each on one H100.", "HSE06 single point of the host alone in the perfect supercell, with a search for lower electronic states, in our DFT code (576 atoms): 38 s on one H100.", "dielectric-dependent r²SCAN hybrid single point of the defect in the perfect supercell, with a search for lower electronic states, in our DFT code (576 atoms): 46 s on one H100.", "dielectric-dependent r²SCAN hybrid single point of the host alone in the perfect supercell, with a search for lower electronic states, in our DFT code (576 atoms): 47 s on one H100."]}